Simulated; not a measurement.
{"formula": "Cs3CaPb2Cl9", "space_group": "P-3m1", "property": "electric field gradients and quadrupole couplings", "method": {"name": "r²SCAN+rVV10", "program": "dft", "known_error": "In our tests on 74 crystals, 83 quadrupole couplings of various elements lay typically 10% from the measured ones, and within 25% four times in five, though small ones can be far off."}, "notes": ["The gradients are for atoms at rest. Vzz is the tensor's principal value of largest size. A coupling is the size of eQVzz/h, for the isotope's tabulated quadrupole moment Q (Stone, IAEA, INDC(NDS)-0833, 2021). A site's number counts its element's sites in the structure's order.", "Spin–orbit coupling is left out, which can move the gradients at and beside Pb. In our tests it moved some heavy elements' by next to nothing, and Bi's in Bi₂Se₃ by over half.", "We haven't compared a gradient at Pb with measurement, so the known error doesn't cover it.", "The remaining notes are on the crystal's structure and ground state.", "Without spin–orbit coupling, the gap in r²SCAN+rVV10 of a halide of Tl or Pb is typically about 10% too narrow.", "With spin–orbit coupling a gap in r²SCAN+rVV10 is usually too narrow, so it needn't be nearer the real one than the gap without."], "values": {"sites": {"Cs1": {"Vzz_1e21_V_per_m2": -0.47, "asymmetry": 0.0, "isotope": "133Cs", "quadrupole_coupling_size_MHz": 0.039, "highest_NQR_line_MHz": 0.008}, "Cs2": {"Vzz_1e21_V_per_m2": 0.25, "asymmetry": 0.0, "isotope": "133Cs", "quadrupole_coupling_size_MHz": 0.021, "highest_NQR_line_MHz": 0.005}, "Ca": {"Vzz_1e21_V_per_m2": 0.041, "asymmetry": 0.0, "isotope": "43Ca", "quadrupole_coupling_size_MHz": 0.04, "highest_NQR_line_MHz": 0.009}, "Pb": {"Vzz_1e21_V_per_m2": -0.24, "asymmetry": 0.0}, "Cl1": {"Vzz_1e21_V_per_m2": 7.89, "asymmetry": 0.0, "Vzz_axis": "towards a neighbouring Pb", "isotope": "35Cl", "quadrupole_coupling_size_MHz": 15.6, "highest_NQR_line_MHz": 7.79}, "Cl2": {"Vzz_1e21_V_per_m2": 4.97, "asymmetry": 0.0, "Vzz_axis": "along its bonds to Ca and Pb", "isotope": "35Cl", "quadrupole_coupling_size_MHz": 9.82, "highest_NQR_line_MHz": 4.91}}}, "structure": {"cell": {"a": 7.839, "c": 9.601}, "sites": [["Cs", "1a", 0, 0, 0], ["Cs", "2d", "1/3", "2/3", 0.3343], ["Ca", "1b", 0, 0, 0.5], ["Pb", "2d", "1/3", "2/3", 0.8267], ["Cl", "3e", 0.5, 0, 0], ["Cl", "6i", 0.1613, 0.8387, 0.6608]], "relaxed_in": "r²SCAN+rVV10", "starting_structure": "a calculated one from the Alexandria database"}, "ground_state": {"method": "r²SCAN+rVV10", "program": "dft", "energy_above_hull_meV_per_atom": 23, "magnetic_order": "none"}, "notes_on_the_results": {"notes": ["By Löwdin's projections, Cl1's p orbital along the axis of Vzz holds 1.70 electrons, and the two across it 1.89 each on average; Cl2's p orbital along the axis of Vzz holds 1.76 electrons, and the two across it 1.88 each on average. These counts move charge from anions to cations, so they compare only between sites with like neighbours, and to about 0.03 electron. In our tests an imbalance of under 0.2 electron followed the gradient poorly."]}, "run_times": {"this_property": ["r²SCAN+rVV10 single point with electric field gradients (15 atoms, 100 k-points): 21 s on 4 vCPUs (Intel Xeon).", "r²SCAN+rVV10 single point (15 atoms, 100 k-points): 26 s on 4 vCPUs (Intel Xeon).", "Together these used 3.1 vCPU-minutes."]}}